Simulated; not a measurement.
{"formula": "ZnBe3Te4", "space_group": "P-43m", "property": "point defect", "of": {"defect": "Te vacancy"}, "method": {"name": "HSE06 supercell at one k-point, with the atoms held where r²SCAN left them after a search in PBEsol, and corrected for its size", "program": "VASP 6.6.1, with our DFT code for the band gap and the permittivities, and pydefect 0.10.1 for the correction", "known_error": "Seven anion vacancies' levels were 0.5 eV from measured ones on average."}, "notes": ["The remaining notes are on the crystal's structure and ground state.", "The gap in r²SCAN is typically 20 to 30% too narrow, by our tests.", "With spin–orbit coupling a gap in r²SCAN is usually too narrow, so it needn't be nearer the real one than the gap without."], "caution": "Some of these results are doubtful; see the notes after them.", "structure": {"cell": {"a": 5.777}, "sites": [["Zn", "1a", 0, 0, 0], ["Be", "3c", 0, 0.5, 0.5], ["Te", "4e", 0.2595, 0.2595, 0.2595]], "relaxed_in": "r²SCAN", "starting_structure": "a calculated one, made by putting other elements into a structure from the Materials Project or the Crystallography Open Database and relaxing it with the learned potential PET-OMat"}, "values": {"host_band_gap_eV": 2.71, "stable_charges": [2, 0, -1, -2], "further_charges_may_be_stable": true, "transition_levels": [{"charges": "+2/0", "above_valence_band_eV": 1.04, "below_conduction_band_eV": 1.67}, {"charges": "0/-1", "above_valence_band_eV": 1.81, "below_conduction_band_eV": 0.9}, {"charges": "-1/-2", "above_valence_band_eV": 2.32, "below_conduction_band_eV": 0.39}]}, "ground_state": {"method": "r²SCAN", "program": "our DFT code", "energy_above_hull_meV_per_atom": 17, "magnetic_order": "none"}, "notes_on_the_results": {"notes": ["Charges from +2 to −4 were calculated, in a supercell of 48 atoms whose images lie 10.0 Å apart. There, at one mean-value k-point, away from Γ, VASP relaxed 22 defect structures with PBEsol, and then, with r²SCAN, the best at each charge that the defect held. A relaxation stops, often at its first step in the second functional, once it is predicted to gain under 4 meV more in the first or 8 meV in the second, and that gain is counted. One that runs out of steps may have up to 50 meV left. The size correction (after Kumagai and Oba) uses a static permittivity of 8.8.", "VASP then ran HSE06 on six of the defect's structures and on the perfect cell, with the atoms held. Those are the states that were stable in r²SCAN or might become so, and the hybrid hasn't tested any other charge. The valence-band top is the perfect cell's highest level, moved by r²SCAN's step from its k-point to the true top, and the gap of 2.7 eV is HSE06's by our DFT code. These values leave out spin–orbit coupling, which narrows the ground state's gap by 0.28 eV.", "As the Fermi level rises through the gap, the defect's charge goes from +2 to 0, then −1, then −2. (+2/0) lies 1.04 eV above the valence-band top and 1.67 eV below the conduction-band bottom. It takes more than one electron at once (negative U), and there the charge +1 lies 0.29 eV higher. (0/−1) lies 1.81 eV above the valence-band top and 0.90 eV below the conduction-band bottom. (−1/−2) lies 2.32 eV above the valence-band top and 0.39 eV below the conduction-band bottom.", "Counting from the valence-band top, the study from r²SCAN's energies, in the same gap, has (+2/0) at 0.95 eV; (0/−1) at 1.71 eV; (−1/−2) at 2.24 eV.", "At a charge of +2, its 3 nearest Be (at first 2.47 Å away) move about 0.6 Å outwards, and its nearest Zn (at first 2.60 Å away) moves about 0.45 Å outwards. At a charge of 0, one Zn atom nearby moves 1.4 Å towards the site, and then has 1 Be at 2.38 Å and 2 Te at 2.88 Å. At a charge of −1, with one unpaired electron and 79% of the atoms' spin on two Be and one Zn, one Zn atom nearby moves 2.6 Å, into the empty site, and then has 2 Be at 2.35 Å. At a charge of −2, one Zn atom nearby moves 2.7 Å, into the empty site, and then has 3 Be at 2.21 to 2.40 Å.", "At a charge of −2 it has in effect become Zn on Te's site beside a vacancy of Zn. No barrier to that change was calculated, so a plain vacancy may persist, with other levels. Only the nearest neighbours are listed, so longer bonds may be left out.", "The study in r²SCAN has these doubts, which the hybrid hasn't tested. With the Fermi level at the conduction-band bottom, Zn on Te's site and a distant vacancy of Zn together cost 1.0 eV less, so there this vacancy may turn into such a pair.", "HSE06 often makes so wide a gap too narrow, by a few tenths of an eV or, in the widest, by over 2 eV, so levels may lie further from one edge or both than is given, and one just inside the true gap may be missed."]}, "run_times": {"this_property": ["Our DFT code, r²SCAN single point (8 atoms, 54 k-points): 6 s on 4 vCPUs (AMD EPYC).", "Our DFT code, HSE06 single point (8 atoms, 54 k-points): 15 s on 16 vCPUs (AMD EPYC).", "Our DFT code, r²SCAN single point with band energies (8 atoms, 5×5×5 k-mesh, bands at 4 k-points): 8 s on 4 vCPUs (AMD EPYC).", "Our DFT code, r²SCAN DFPT Γ-point phonons, permittivity and Born charges with their ground state (8 atoms, 5×5×5 k-mesh, further k-points of its own for the field's response): 18 s on 16 vCPUs (AMD EPYC).", "pydefect, finite-size charge corrections, 29 runs: 2 to 3 s each on 4 vCPUs, summing to 71 s.", "Its runs, timed or not, include those on the perfect crystal, and the semilocal search for the defect's structures."]}}